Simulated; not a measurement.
{"material": "amorphous SiO₂/largely crystalline HfO₂ with an oxide layer of 75% Sm and 25% Ti", "family": "dipole layers between amorphous silica and largely crystalline hafnia", "design": {"dopant": "Ti", "codopant": "Sm", "share": 75}, "added_cations_1e14_per_cm2": {"Sm": 5.44, "Ti": 1.81}, "method": "Learned potentials made this structure. NEP89 quenched the two films, and PET-MAD relaxed them, and then, with every mass set to 25 u, melted the middle of the stack at 5000 K, held it at 3200 K for 4.5 ps, cooled it to 1400 K in 9 ps and then to 100 K, and relaxed it. r²SCAN in our DFT code at 500 eV (PAW, Γ point, dipole correction) then relaxed it for up to 12 steps, towards 0.12 eV/Å. Atoms tagged 0 stayed where the potentials put them, and those tagged 2 moved as one body. The undoped stacks' and crystalline oxides' values were calculated beforehand in our DFT code, with the same PAW files. A threshold shift is the vacuum step of a blank, which is the same stack with a layer of HfO₂, less this stack's. The learned potential is poor for open 4f shells, so it melted Y in place of Sm, and only the DFT relaxation tells the two apart. There Sm is trivalent, with its 4f electrons held in the core, so their levels are left out of the gap.", "check_against_measurements": "This method missed its check: for six elements, differences between mean shifts were 0.32 V off, where 0.25 was allowed and predicting no change gives 0.44. That supports a large change's direction, and not its size. The other quantities are unchecked. No measured shift was compared for Sm. Measured with Ti alone, in other stacks: about +0.25 V for 1 nm of its oxide (Maeng et al., Applied Physics Letters 96, 082905, 2010).", "limits": "There is no silicon channel, gate metal or fixed charge, and the layer was put at the interface by hand. The potentials have no explicit long-range electrostatics. PET-MAD's energies favour large dipoles more than r²SCAN's do, so it probably exaggerates differences between layers. The slab's free faces can set its gap. The melt's height is fixed by an assumed volume for each oxide, which the added thickness mostly repeats.", "note": "This is one small glass. Its step scatters from glass to glass by 0.6 to 1.2 V, depending on the layer, so only the mean of many is a prediction. A state's shares are as our DFT code divides it among the atoms, and another division would give other shares.", "caution": "Some of these results are doubtful; see the notes after them.", "zero_of_the_shifts": "The blank only adds HfO₂ to HfO₂, which should shift nothing, yet its vacuum step lies 0.26 ± 0.05 V from that of the stack with no layer, for an unknown cause. So the zero of these shifts is unsure by about that much, and those from the blank were mostly more negative than the measured ones.", "threshold_shift_of_all_cells_V": {"mean": -0.375, "standard_error": 0.073, "cells": 128, "mean_from_the_stack_with_no_layer": -0.11}, "r2SCAN": {"vacuum_step_hafnia_less_silica_eV": -0.99, "slab_gap_eV": 3.225, "highest_filled_state_shares": {"O": 0.96, "Si": 0.0, "Hf": 0.04, "Sm": 0.0, "Ti": 0.0}, "lowest_empty_state_shares": {"O": 0.19, "Si": 0.02, "Hf": 0.0, "Sm": 0.02, "Ti": 0.77}, "threshold_shift_V": -0.51, "largest_force_left_eV_per_angstrom": 0.035, "dopants": {"Sm": {"effective_coordination_number": 4.98, "oxygen_bond_angstrom": 2.32, "share_of_its_oxygens_on_Si": 0.67, "share_of_its_oxygens_on_Hf": 0.41}, "Ti": {"effective_coordination_number": 4.67, "oxygen_bond_angstrom": 1.892, "share_of_its_oxygens_on_Si": 0.8, "share_of_its_oxygens_on_Hf": 0.4}}, "Si_O_Si_bridges": 37, "oxygens_on_one_Si": 22, "O_O_bonds": 0}, "structure_from_the_learned_potentials": {"cell_angstrom": [10.5, 10.5, 29.0], "elements": "O Si O O O O Si O O O Si O O O Si O O Si O Si O Si O O O Si O Si Si O Si Si O O O O Si O O O O O Si O O O O O Si Si Si Si O O O O O O O O Si O O Si Si Si O O Si O Si O O Hf O Hf Hf Hf Hf O Hf O Hf Hf O O Hf O Hf O Hf O Hf O O Hf O O O Hf O Hf O O O O O O O O O O Hf O O O O O O O O O O O Hf Hf Hf O Hf O O Hf O O O O Hf O Hf O Hf O O O O O O O Sm Sm O Sm O O O Sm O O Ti O Sm O Sm Ti O", "tags": "010100001001101001000101011101000010001111011110110101011011111010010011112211221221121212112222111112212221122121222111122212211112121112222121111111111111111111111", "positions_angstrom": [[2.121, 7.28, 5.05], [6.555, 8.492, 9.805], [10.264, 1.556, 7.786], [5.021, 3.708, 13.178], [2.691, 8.242, 7.54], [8.355, 8.876, 6.605], [4.831, 10.38, 5.934], [0.05, 10.174, 5.825], [5.593, 1.869, 11.25], [6.27, 8.581, 8.173], [0.687, 0.964, 6.562], [1.72, 0.803, 11.716], [1.386, 2.501, 9.712], [10.127, 7.461, 5.422], [9.076, 5.225, 13.259], [0.096, 8.623, 7.837], [5.405, 4.219, 6.2], [6.006, 5.561, 9.86], [1.073, 3.748, 7.39], [0.381, 2.865, 8.545], [3.674, 9.359, 5.356], [9.18, 0.227, 16.036], [3.021, 3.514, 5.527], [5.888, 7.092, 10.369], [0.8, 4.905, 5.067], [5.662, 3.185, 14.567], [7.522, 0.32, 12.205], [4.808, 3.228, 11.655], [0.868, 6.426, 5.634], [5.266, 4.502, 10.79], [1.425, 3.586, 5.815], [3.498, 0.993, 8.157], [4.831, 1.484, 5.46], [4.603, 10.494, 7.527], [5.831, 9.768, 10.499], [6.742, 6.724, 6.443], [9.913, 8.779, 6.375], [4.023, 2.496, 7.759], [3.345, 0.821, 9.731], [0.834, 10.049, 13.766], [4.819, 6.687, 16.557], [9.827, 8.253, 14.848], [6.857, 8.356, 6.687], [2.378, 4.874, 15.278], [0.044, 5.565, 13.873], [9.697, 3.726, 9.289], [7.586, 5.104, 9.779], [1.055, 6.288, 7.253], [0.802, 5.091, 15.255], [8.668, 4.094, 10.478], [1.317, 7.613, 8.143], [1.078, 1.021, 13.194], [0.813, 2.128, 5.412], [10.111, 1.7, 12.878], [2.126, 0.716, 7.304], [7.958, 6.39, 13.527], [3.247, 2.956, 11.388], [6.137, 9.443, 5.691], [5.05, 10.445, 12.995], [1.254, 7.272, 9.685], [2.43, 1.769, 10.681], [1.957, 7.844, 14.518], [0.155, 3.664, 15.77], [5.452, 5.758, 6.814], [5.928, 0.342, 11.72], [3.242, 7.932, 6.022], [4.287, 6.706, 6.207], [8.092, 8.387, 10.363], [4.372, 2.923, 6.216], [5.309, 5.519, 8.42], [0.656, 8.463, 13.858], [8.13, 2.882, 11.358], [5.91, 1.522, 18.175], [6.01, 3.11, 19.695], [2.509, 3.327, 21.928], [4.259, 4.742, 22.414], [4.21, 5.545, 18.384], [9.402, 3.362, 19.862], [4.259, 9.989, 22.428], [6.013, 5.854, 22.134], [6.166, 8.258, 19.904], [9.508, 3.324, 21.932], [0.759, 4.739, 22.414], [2.529, 8.237, 19.848], [4.164, 4.482, 20.217], [2.509, 0.602, 22.132], [9.513, 8.473, 19.882], [4.258, 8.615, 23.9], [0.902, 0.351, 18.467], [7.755, 3.366, 23.887], [6.401, 6.526, 15.31], [0.304, 6.193, 16.387], [9.51, 2.073, 23.516], [2.508, 8.575, 21.944], [4.256, 3.37, 23.885], [0.76, 9.987, 22.428], [7.647, 9.792, 20.346], [2.446, 9.458, 18.211], [8.626, 0.207, 14.507], [0.726, 5.797, 18.536], [0.767, 7.135, 20.113], [7.761, 4.739, 22.418], [0.759, 6.173, 23.945], [7.864, 7.336, 19.647], [4.26, 0.93, 23.944], [6.006, 3.329, 21.93], [6.007, 8.577, 21.944], [0.777, 4.498, 20.243], [7.698, 4.384, 20.36], [0.76, 0.929, 23.946], [0.762, 3.368, 23.885], [7.91, 2.015, 19.58], [2.509, 7.32, 23.524], [0.605, 2.025, 19.581], [7.765, 6.173, 23.948], [9.509, 0.596, 22.137], [6.011, 0.602, 22.134], [2.59, 1.592, 17.996], [9.522, 10.232, 18.826], [10.345, 8.073, 12.466], [0.963, 9.699, 20.275], [9.51, 5.852, 22.13], [9.507, 8.573, 21.943], [4.259, 6.174, 23.944], [4.28, 0.33, 18.456], [7.758, 9.987, 22.43], [6.01, 2.077, 23.515], [8.426, 9.397, 16.732], [2.496, 3.028, 19.751], [5.793, 4.362, 18.177], [0.235, 0.347, 16.505], [2.51, 2.078, 23.514], [4.177, 9.679, 20.226], [2.508, 5.854, 22.129], [4.209, 1.94, 19.931], [4.207, 10.055, 16.434], [7.584, 0.331, 18.481], [7.76, 0.928, 23.95], [9.511, 7.32, 23.524], [0.759, 8.615, 23.9], [6.011, 7.322, 23.525], [4.484, 7.124, 19.635], [7.754, 8.614, 23.901], [6.025, 9.476, 18.331], [9.379, 5.164, 11.582], [4.623, 2.357, 15.471], [6.81, 2.057, 14.245], [2.468, 4.341, 18.167], [8.187, 8.818, 13.253], [2.46, 2.786, 15.954], [8.392, 1.489, 16.794], [5.677, 0.155, 14.992], [8.618, 3.796, 13.857], [2.469, 6.882, 18.137], [6.377, 4.458, 15.284], [9.884, 7.214, 10.602], [7.982, 6.354, 16.448], [6.485, 8.41, 14.614], [8.362, 1.946, 12.982], [10.124, 7.669, 18.09], [8.537, 3.748, 16.299], [9.59, 4.454, 18.19], [3.081, 8.151, 16.336], [9.307, 7.613, 16.5], [1.981, 1.871, 14.154]]}, "structure_after_r2SCAN": {"cell_angstrom": [10.5, 10.5, 29.0], "elements": "O Si O O O O Si O O O Si O O O Si O O Si O Si O Si O O O Si O Si Si O Si Si O O O O Si O O O O O Si O O O O O Si Si Si Si O O O O O O O O Si O O Si Si Si O O Si O Si O O Hf O Hf Hf Hf Hf O Hf O Hf Hf O O Hf O Hf O Hf O Hf O O Hf O O O Hf O Hf O O O O O O O O O O Hf O O O O O O O O O O O Hf Hf Hf O Hf O O Hf O O O O Hf O Hf O Hf O O O O O O O Sm Sm O Sm O O O Sm O O Ti O Sm O Sm Ti O", "tags": "010100001001101001000101011101000010001111011110110101011011111010010011112211221221121212112222111112212221122121222111122212211112121112222121111111111111111111111", "positions_angstrom": [[2.121, 7.28, 5.05], [6.503, 8.503, 9.814], [10.264, 1.556, 7.786], [4.973, 3.665, 13.163], [2.691, 8.242, 7.54], [8.355, 8.876, 6.605], [4.831, 10.38, 5.934], [0.05, 10.174, 5.825], [5.534, 1.861, 11.216], [6.27, 8.581, 8.173], [0.687, 0.964, 6.562], [1.67, 0.73, 11.666], [1.365, 2.494, 9.716], [10.127, 7.461, 5.422], [9.049, 5.162, 13.262], [0.096, 8.623, 7.837], [5.405, 4.219, 6.2], [5.978, 5.558, 9.874], [1.073, 3.748, 7.39], [0.381, 2.865, 8.545], [3.674, 9.359, 5.356], [9.111, 0.119, 16.06], [3.021, 3.514, 5.527], [5.854, 7.091, 10.369], [0.8, 4.905, 5.067], [5.599, 3.151, 14.553], [7.438, 0.335, 12.2], [4.754, 3.214, 11.637], [0.868, 6.426, 5.634], [5.222, 4.496, 10.785], [1.425, 3.586, 5.815], [3.498, 0.993, 8.157], [4.831, 1.484, 5.46], [4.603, 10.494, 7.527], [5.751, 9.762, 10.5], [6.742, 6.724, 6.443], [9.913, 8.779, 6.375], [4.023, 2.496, 7.759], [3.334, 0.816, 9.725], [0.768, 9.964, 13.72], [4.789, 6.599, 16.646], [9.827, 8.177, 14.854], [6.857, 8.356, 6.687], [2.329, 4.802, 15.313], [0.002, 5.501, 13.902], [9.681, 3.732, 9.278], [7.57, 5.111, 9.815], [1.055, 6.288, 7.253], [0.755, 5.023, 15.281], [8.64, 4.05, 10.479], [1.317, 7.613, 8.143], [1.011, 0.933, 13.138], [0.813, 2.128, 5.412], [10.044, 1.599, 12.819], [2.126, 0.716, 7.304], [7.919, 6.304, 13.521], [3.192, 2.929, 11.396], [6.137, 9.443, 5.691], [4.986, 10.45, 13.003], [1.298, 7.275, 9.679], [2.396, 1.736, 10.678], [1.94, 7.749, 14.424], [0.08, 3.614, 15.793], [5.452, 5.758, 6.814], [5.85, 0.343, 11.72], [3.242, 7.932, 6.022], [4.287, 6.706, 6.207], [8.026, 8.429, 10.396], [4.372, 2.923, 6.216], [5.309, 5.519, 8.42], [0.621, 8.372, 13.819], [8.068, 2.832, 11.317], [5.827, 1.422, 18.248], [5.936, 3.01, 19.749], [2.412, 3.2, 21.988], [4.163, 4.614, 22.474], [4.128, 5.439, 18.448], [9.32, 3.276, 19.921], [4.162, 9.861, 22.488], [5.917, 5.726, 22.194], [6.066, 8.169, 19.956], [9.411, 3.196, 21.992], [0.662, 4.611, 22.474], [2.439, 8.124, 19.913], [4.073, 4.378, 20.269], [2.412, 0.474, 22.192], [9.413, 8.338, 19.933], [4.161, 8.487, 23.96], [0.799, 0.241, 18.55], [7.658, 3.238, 23.947], [6.324, 6.474, 15.354], [0.288, 6.134, 16.416], [9.413, 1.945, 23.576], [2.412, 8.448, 22.004], [4.159, 3.242, 23.945], [0.664, 9.86, 22.488], [7.542, 9.695, 20.399], [2.351, 9.358, 18.289], [8.572, 0.148, 14.529], [0.65, 5.69, 18.588], [0.664, 7.025, 20.168], [7.664, 4.612, 22.478], [0.662, 6.046, 24.005], [7.758, 7.233, 19.706], [4.163, 0.803, 24.004], [5.91, 3.202, 21.99], [5.91, 8.449, 22.004], [0.695, 4.392, 20.303], [7.603, 4.272, 20.415], [0.663, 0.802, 24.006], [0.665, 3.24, 23.945], [7.853, 1.926, 19.586], [2.413, 7.193, 23.584], [0.487, 1.92, 19.64], [7.668, 6.046, 24.008], [9.412, 0.469, 22.197], [5.915, 0.474, 22.194], [2.488, 1.486, 18.129], [9.426, 10.087, 18.866], [10.309, 7.967, 12.438], [0.863, 9.589, 20.338], [9.414, 5.724, 22.19], [9.411, 8.445, 22.003], [4.162, 6.047, 24.004], [4.191, 0.244, 18.537], [7.661, 9.859, 22.49], [5.913, 1.95, 23.575], [8.375, 9.271, 16.725], [2.404, 2.924, 19.812], [5.712, 4.247, 18.222], [0.162, 0.271, 16.555], [2.413, 1.95, 23.574], [4.095, 9.564, 20.293], [2.411, 5.726, 22.189], [4.129, 1.844, 20.001], [4.081, 10.066, 16.502], [7.502, 0.221, 18.534], [7.663, 0.8, 24.01], [9.414, 7.192, 23.584], [0.663, 8.487, 23.96], [5.914, 7.195, 23.585], [4.405, 7.019, 19.7], [7.658, 8.486, 23.961], [5.935, 9.373, 18.36], [9.375, 5.066, 11.602], [4.586, 2.329, 15.48], [6.786, 2.054, 14.273], [2.382, 4.237, 18.227], [8.125, 8.756, 13.183], [2.368, 2.637, 15.998], [8.275, 1.337, 16.83], [5.688, 0.096, 15.071], [8.59, 3.722, 13.827], [2.396, 6.773, 18.223], [6.292, 4.437, 15.262], [9.837, 7.127, 10.508], [7.934, 6.28, 16.449], [6.385, 8.317, 14.614], [8.309, 1.924, 12.965], [10.03, 7.553, 18.133], [8.4, 3.649, 16.339], [9.524, 4.372, 18.248], [2.99, 8.067, 16.35], [9.278, 7.518, 16.505], [1.898, 1.8, 14.091]]}, "notes_on_the_results": {"known_limit": "Where our DFT code holds a lanthanide's 4f shell in the core, it uses pslibrary's PAW files with an added f projector. That projector was set by agreement with VASP, so a repeat in VASP isn't wholly independent. "}, "run_times": ["melt and quench of 2 cells with the learned potential PET-MAD, 64 runs (165 atoms): 2,816 to 5,030 s each on 4 vCPUs (AMD EPYC, Intel Xeon).", "r²SCAN relaxation in our DFT code, 128 runs (165 atoms): 167 to 1,316 s each on 16 vCPUs (AMD EPYC, Intel Xeon).", "HSE06 single point in our DFT code, 4 runs (165 atoms): 504 to 948 s each on 16 vCPUs (AMD EPYC, Intel Xeon)."]}